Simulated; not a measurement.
{"formula": "BaCoNiGe2", "space_group": "I-4m2", "property": "Bader charges", "method": {"name": "r²SCAN, with Bader's analysis of the density", "program": "our DFT code", "known_error": "In our tests on over 100 crystals, our DFT code's and VASP's mean charges of an element differed by 0.01 e in the median, and by about 0.3 e at most, in perchlorates, where our DFT code's match a calculation with all the electrons."}, "notes": ["A Bader charge is not an oxidation state: in a salt it's usually smaller, and in an alloy it also counts how the atoms share the space.", "Our own script averages the atoms' charges, and gives any maximum of the density on a bond between two like atoms of a non-metal or metalloid to those atoms.", "Electrons between the atoms, as in an electride, count as an atom's unless the density has a maximum there.", "The remaining notes are on the crystal's structure and ground state.", "r²SCAN puts the magnetic metals Cr, Fe and Co too low in energy beside many of their compounds, so one that has been made can seem unstable, most of all where that element is among its competing phases.", "r²SCAN can give a metal moments that are too large, or that the real one lacks, and can choose the wrong order."], "values": {"mean_charges_e": {"Ba": 1.29, "Co": -0.08, "Ni": -0.27, "Ge": -0.47}, "mean_basin_volumes_Å3": {"Ba": 26.3, "Co": 14.8, "Ni": 15.1, "Ge": 22.6}}, "structure": {"cell": {"a": 4.138, "c": 11.841}, "sites": [["Ba", "2a", 0, 0, 0], ["Co", "2c", 0, 0.5, 0.25], ["Ni", "2d", 0, 0.5, 0.75], ["Ge", "4e", 0, 0, 0.3419]], "relaxed_in": "r²SCAN", "starting_structure": "a calculated one from the Alexandria database"}, "ground_state": {"method": "r²SCAN", "program": "our DFT code", "energy_above_hull_meV_per_atom": 30, "magnetic_order": "antiferromagnetic"}, "run_times": {"this_property": ["Our DFT code, r²SCAN single point with Bader charges (10 atoms, 432 k-points, spin-polarised): 94 s on 16 vCPUs (AMD EPYC)."]}}